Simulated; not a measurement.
{"formula": "Mg6Au5Ge", "space_group": "Cmmm", "property": "Bader charges", "method": {"name": "r²SCAN, with Bader's analysis of the density", "program": "our DFT code", "known_error": "In our tests on over 100 crystals, our DFT code's and VASP's mean charges of an element differed by 0.01 e in the median, and by about 0.3 e at most, in perchlorates, where our DFT code's match a calculation with all the electrons."}, "notes": ["A Bader charge is not an oxidation state: in a salt it's usually smaller, and in an alloy it also counts how the atoms share the space.", "Our own script averages the atoms' charges, and gives any maximum of the density on a bond between two like atoms of a non-metal or metalloid to those atoms.", "Electrons between the atoms, as in an electride, count as an atom's unless the density has a maximum there.", "The values leave out spin–orbit coupling."], "structure": {"cell": {"a": 4.651, "b": 13.984, "c": 6.53}, "sites": [["Mg", "4k", 0, 0, 0.247], ["Mg", "8n", 0, 0.3314, 0.248], ["Au", "2b", 0.5, 0, 0], ["Au", "4i", 0, 0.1654, 0], ["Au", "4j", 0, 0.1671, 0.5], ["Ge", "2c", 0.5, 0, 0.5]], "relaxed_in": "r²SCAN", "starting_structure": "a calculated one from the Alexandria database"}, "values": {"mean_charges_e": {"Mg": 1.62, "Au": -1.68, "Ge": -1.33}, "mean_basin_volumes_Å3": {"Mg": 5.8, "Au": 29.9, "Ge": 28.1}}, "ground_state": {"method": "r²SCAN", "program": "our DFT code", "energy_above_hull_meV_per_atom": 43, "magnetic_order": "none"}, "run_times": {"this_property": ["Our DFT code, r²SCAN single point with Bader charges (12 atoms, 432 k-points): 11 s on 16 vCPUs (AMD EPYC)."]}}